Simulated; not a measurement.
{"formula": "WOF4", "space_group": "P-1", "property": "relaxed structure and ground state", "method": {"name": "r²SCAN", "program": "VASP 6.6.1", "in_general": "The crystal is relaxed with density functional theory in VASP, a plane-wave PAW code, using r²SCAN, a meta-GGA functional, with spin. DFT starts from a learned potential's guess (PET-MAD or PET-OMat) where that lies near the starting structure, and from the starting structure too where the guess goes far. A few collinear magnetic orders are tried wherever a moment survives, and the relaxation keeps the starting symmetry unless such an order lowers it. All this is at 0 K, for perfectly ordered crystals, without zero-point energy, spin–orbit coupling, a Hubbard U or long-range dispersion forces. VASP gives the energies, forces and stresses, and our own optimiser moves the atoms and the cell, with the stress corrected for the finite cutoff.", "caveats": ["The real crystal has rings of four W joined through F, with O and F mixed on outer sites. This is an ordered model of it, in P-1."]}, "values": {"volume_Å3_per_atom": 14.81, "density_g_per_cm3": 5.15, "formation_energy_eV_per_atom": -2.779, "cohesive_energy_eV_per_atom": 5.13, "band_gap_eV": 4.94, "least_direct_gap_eV": 4.94, "magnetic_order": "none"}, "structure": {"cell": {"a": 5.099, "b": 8.695, "c": 8.724, "alpha": 112.29, "beta": 93.61, "gamma": 93.71}, "sites": [["W", "2i", 0.021, 0.1926, 0.278], ["W", "2i", 0.2633, 0.7239, 0.2498], ["O", "2i", 0.1343, 0.1679, 0.0948], ["O", "2i", 0.3671, 0.5379, 0.2258], ["F", "2i", 0.0867, 0.3366, 0.8357], ["F", "2i", 0.112, 0.6036, 0.6666], ["F", "2i", 0.1284, 0.7812, 0.4649], ["F", "2i", 0.1128, 0.986, 0.2931], ["F", "2i", 0.3169, 0.2924, 0.4246], ["F", "2i", 0.3173, 0.9123, 0.7864], ["F", "2i", 0.3443, 0.7417, 0.0547], ["F", "2i", 0.4456, 0.1316, 0.636]], "relaxed_in": "r²SCAN", "starting_structure": "a guess, made by exchanging O and F in an entry of the Crystallography Open Database", "before_relaxation": {"space_group": "P-1", "cell": {"a": 5.15, "b": 8.676, "c": 8.676, "alpha": 112.42, "beta": 93, "gamma": 93}, "sites": [["W", "2i", 0, 0.2059, 0.2941], ["W", "2i", 0.2649, 0.7368, 0.2368], ["O", "2i", 0.1081, 0.1684, 0.1078], ["O", "2i", 0.3448, 0.5554, 0.228], ["F", "2i", 0.0782, 0.3331, 0.8331], ["F", "2i", 0.1081, 0.6078, 0.6684], ["F", "2i", 0.1285, 0.7816, 0.4734], ["F", "2i", 0.1285, 0.9734, 0.2816], ["F", "2i", 0.3103, 0.2844, 0.4224], ["F", "2i", 0.3103, 0.9224, 0.7844], ["F", "2i", 0.3448, 0.728, 0.0554], ["F", "2i", 0.4419, 0.1355, 0.6355]]}}, "notes_on_the_results": {"notes": ["Relaxed WOF₄: space group P-1, 24 atoms in the primitive cell, 14.81 Å³ per atom, 5.15 g/cm³", "Neighbours: W1 and W2 have 1 O at 1.68 Å and 5 F (4 at 1.84 to 1.93 and 1 at 2.35 Å) [WOF₅ octahedron, uneven bonds, angles 78 to 102°]. O1 and O2 have 1 W at 1.68 Å. F1, F2, F5, F6, F7 and F8 have 1 W at 1.84 to 1.85 Å. F3 and F4 have 2 W (1 at 1.93 and 1 at 2.35 Å) (166 to 171° apart).", "The strongest bonds, judged by their lengths, form separate W₄O₄F₁₆ groups, and the shortest contact between those is F–F at 2.72 Å.", "DFT ends in this structure both from the starting structure and from a learned potential's guess.", "Formation energy: −2.779 eV per atom, from bcc W (space group Im-3m), O₂ molecules and F₂ molecules.", "Cohesive energy: 5.13 eV per atom, from free atoms. The elements' own are W 7.98, O 2.81, F 0.84. These all leave out spin–orbit coupling, which usually lowers a free atom's energy more than a bound one's, and so would probably lower the crystal's cohesive energy by up to about 0.06 eV per atom.", "Magnetism: no moments survive from a start with parallel spins.", "Band gap (r²SCAN): 4.94 eV, direct, at the zone-boundary point k = (0.5, −0.5, 0.5). The conduction bands are as low at a point near k = (0.37, −0.47, 0.34), to within 0.01 eV. Here k is in the reciprocal axes of the conventional cell."]}, "run_times": {"this_calculation": ["The learned potential PET-MAD, first guess at the structure, which DFT may not use (24 atoms): 15 s on 4 vCPUs (AMD EPYC).", "VASP, r²SCAN single point, 2 runs (24 atoms, 16 k-points, spin-polarised, light settings): 3.6 to 4.3 min each on 16 vCPUs (AMD EPYC).", "The learned potential PET-OMat, finite-difference Hessian to precondition DFT's relaxation, 3 runs (24 atoms): 12 to 13 s each on 4 vCPUs (AMD EPYC), summing to 37 s.", "VASP, r²SCAN relaxation, 3 runs (24 atoms): from 18 min (54 k-points, 4 steps) to 23 min (16 k-points, 8 steps) on 16 vCPUs (AMD EPYC), summing to 61 min.", "VASP, r²SCAN single point with band energies (24 atoms, 36 k-points, bands at 166 k-points): 14 min on 16 vCPUs (AMD EPYC).", "Together these used 22 vCPU-hours."]}}